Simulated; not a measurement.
{"step": "tmeda* → CH3N(CH2)CH2CH2N(CH3)CH3* + H*", "abbreviations": {"tmeda": "tetramethylethylenediamine, C6H16N2"}, "face": "NiSi(111)", "about": "Part of a network of reactions for the thermal atomic layer deposition of NiSi on itself. The slab was cut from the crystal at rev-vdW-DF2's lattice (a = 5.156, b = 3.364, c = 5.600 Å), and is 8.2 Å thick, with its lowest 57% of atoms held and Ni and Si outermost. In rev-vdW-DF2 it had the lowest surface energy, by only 1 to 3%, of 39 endings of 9 low-index faces that aren't polar, each in its smallest cell, at chemical potentials midway between those of the film's equilibria with its two neighbouring solids. In rev-vdW-DF2's tests of this slab with Cl, CO and an adatom, a finer k-mesh than the energies' moved an energy of adsorption by up to 0.01 eV (0.8%), a wider cell (where the site was the same) by 0.009 eV (0.7%), and more held layers by 0.03 eV (2.3%), where the percentages are of those energies' mean size.", "method": "Plane-wave PAW DFT in our DFT code. rev-vdW-DF2 made the structures and vibrations, from starts that learned potentials proposed, and r²SCAN+rVV10, optB88-vdW and RPBE are single points on those structures. optB88-vdW is close kin to rev-vdW-DF2, so their agreement shows little, and RPBE has no dispersion, so it binds large fragments too weakly. A star marks what is adsorbed. Each fragment is alone in its cell on a clean face, where a film that grows is crowded and rough. Energies are electronic, with no zero-point energy unless they say so. The slab is Ni42Si48, with its lowest 51 atoms held, in a cell of 1.16 nm² by 25 Å, with a dipole correction. Its k-mesh is 2×2 shifted for structures and 3×3 shifted for energies, which are extrapolated from a Gaussian smearing of 0.2 eV. Each energy had a search for lower electronic states. rev-vdW-DF2's also tested for a magnet, and the other methods have spin only where it found one. Wavenumbers are with the slab held still, so by the reduced mass the stretch of a bond to one of its atoms is too low, by up to about half where that atom is much the lighter. Reactants and products are each at their lowest found, and apart, from runs that aren't among those timed here. Free molecules and solids were relaxed in rev-vdW-DF2 too, in cells and meshes of their own, and each method has one cutoff for them and the slab. Atoms count as bonded within 1.22 times the sum of their covalent radii plus 0.1 Å, and hollows of different stacking aren't told apart.", "search": "The learned potential PET-MAD began 18 scans and 40 guesses with the bonds half made, and refined the lowest, which it also tried at 24 other places. Another learned potential climbed from 32 copies of the lowest tops. DFT tried 3 of the lowest paths, and a lower one may exist. Moves between sites and conformers are taken to be faster than the step. One calculator jumped between all these structures, which is the likely cause of any warning on its trajectory's energy.", "known_errors": ["Against 15 barriers of small molecules on Ru, Rh, Ir and NiAl, derived from measurements (three are those of functionals that match molecular beams, one of them RPBE), the mean absolute error was 0.41 eV (46% of the mean size) in rev-vdW-DF2, 0.50 (55%) in r²SCAN+rVV10, 0.35 (39%) in optB88-vdW and 0.16 (18%) in RPBE. On average rev-vdW-DF2 put the 7 from the gas 0.56 eV (77%) too low, the 5 splittings on the surface 0.29 eV (31%) too low and the 3 recombinations 0.28 eV (22%) too high. In rev-vdW-DF2, 29 differences between them of over 0.2 eV (0.87 on average) were 58% off, and 86% had the right sign. So rev-vdW-DF2 missed our pass mark (0.2 eV and 25%, with differences under 50% off and 85% right in sign). RPBE met it. Trends between faces are barely tested. No measured case had a halogen, a precursor or a large ligand, or was on Mo or a silicide.", "A random 162 steps were searched again on PET-MAD alone, about three times as hard and from another seed. In rev-vdW-DF2 its top was over 0.1 eV lower (about 14% of a typical barrier) in 24, and that much higher in 11. Only 10 of the lower ones were converged saddles that lead to the products, and those were at most 0.5 eV lower.", "As a test of the program alone, VASP made r²SCAN+rVV10 single points on the same structures for 1099 steps of smaller fragments without spin. Its barriers differed from our DFT code's by a mean 0.004 eV (0.6% of their mean size), and by at most 0.03."], "outcome": "The top is a saddle that was converged on DFT's forces, with a negative curvature along its mode. DFT relaxations from its two sides gave the structures before and after it. Those could stop at 0.05 eV/Å, so either may be a shelf and no true minimum.", "top_above_the_reactants_eV": {"rev-vdW-DF2": 1.48, "r²SCAN+rVV10": 1.58, "optB88-vdW": 1.47, "RPBE": 1.22, "range": "0.36 eV, 25% of their mean size (0.11 eV without RPBE)"}, "top_above_the_free_molecule_eV": {"rev-vdW-DF2": -0.25, "r²SCAN+rVV10": -0.4, "optB88-vdW": -0.31, "RPBE": 1.3, "range": "1.70 eV, 301% of their mean size (0.15 eV without RPBE)", "signs": "differ, but only by RPBE's"}, "reaction_energy_eV": {"rev-vdW-DF2": -0.37, "r²SCAN+rVV10": -0.5, "optB88-vdW": -0.36, "RPBE": -0.24, "range": "0.26 eV, 71% of their mean size (0.14 eV without RPBE)", "signs": "agree"}, "rates": {"about": "By transition-state theory, at kT/h over the highest in free energy of the top and the two sides, with no tunnelling, diffusion or count of equivalent paths. Where two fragments meet, a constant is per site, and is to be multiplied by both coverages. The adsorbate's atoms vibrate harmonically on a rigid slab, with imaginary modes and those under 50 cm⁻¹ raised to that, which understates the entropy of what is loosely bound.", "°C": [200, 300, 400], "forward": {"rev-vdW-DF2_zero_point_change_to_the_top_eV": -0.22, "rev-vdW-DF2_prefactor_over_the_top_at_300_°C_per_s": "4.7e+13", "log10_rate_constant_per_s": {"rev-vdW-DF2": [0.1, 2.5, 4.3], "r²SCAN+rVV10": [-0.9, 1.7, 3.6], "optB88-vdW": [0.2, 2.6, 4.4], "RPBE": [2.8, 4.8, 6.2], "range": [3.7, 3.1, 2.6], "range_without_RPBE": [1.1, 0.9, 0.8]}}, "backward": {"rev-vdW-DF2_zero_point_change_to_the_top_eV": -0.11, "rev-vdW-DF2_prefactor_over_the_top_at_300_°C_per_s": "2.4e+14", "log10_rate_constant_per_s": {"rev-vdW-DF2": [-4.3, -1.0, 1.4], "r²SCAN+rVV10": [-6.8, -3.0, -0.3], "optB88-vdW": [-4.1, -0.8, 1.6], "RPBE": [-0.2, 2.5, 4.3], "range": [6.6, 5.5, 4.6], "range_without_RPBE": [2.7, 2.2, 1.9]}}, "from_the_gas": {"about": "Of an ideal gas that is trapped at every collision, and then either leaves or takes this step, on 15 sites a nm².", "collisions_per_site_and_s_at_10_Pa": [7500.0, 6800.0, 6300.0], "log10_chance_per_collision": {"rev-vdW-DF2": [-2.1, -2.6, -2.9], "r²SCAN+rVV10": [-0.6, -1.3, -1.7], "optB88-vdW": [-1.4, -2.0, -2.4], "RPBE": [-18.6, -16.2, -14.5], "range": [18.0, 14.9, 12.8], "range_without_RPBE": [1.5, 1.3, 1.2]}}}, "in_rev-vdW-DF2": {"apart": {"tmeda*": "N to 1 Si (×2)", "CH3N(CH2)CH2CH2N(CH3)CH3*": "C to 1 Si; N to 1 Si (×2)", "H*": "H to 1 Si"}, "along_the_path": {"before": {"eV_against_the_top_on_the_structures_mesh": -1.16, "parting_C21–H24_Å": 1.11, "bonded": "N to 1 Si"}, "top": {"eV_against_the_top_on_the_structures_mesh": 0.0, "parting_C21–H24_Å": 1.91, "bonded": "N to 1 Si; H to 1 Si"}, "after": {"eV_against_the_top_on_the_structures_mesh": -1.22, "parting_C21–H24_Å": 3.06, "bonded": "N to 1 Si; C to 1 Si; H to 1 Si"}}, "at_the_top": {"bonds_to_the_slab_Å": {"N5–Si(s)": [2.19], "H24–Si(s)": [1.58]}, "own_bonds_Å": {"C1–N5": 1.48, "N5–C6": 1.49, "N5–C10": 1.5, "C10–C13": 1.53, "C13–N16": 1.47, "N16–C17": 1.46, "N16–C21": 1.34}, "bader_charge_e": -0.2, "bader_charges_e": {"C1": 0.28, "N5": -1.04, "C6": 0.27, "C10": 0.27, "C13": 0.3, "N16": -1.09, "C17": 0.33, "C21": 0.47}, "work_function_eV": {"clean": 4.92, "with_it": 2.82}, "largest_move_of_a_slab_atom_Å": 0.17, "wavenumbers_cm-1": "326i 49 75 80 86 131 144 157 199 211 230 256 280 288 325 335 388 445 450 498 501 550 719 737 791 796 831 950 998 1011 1038 1059 1074 1081 1097 1141 1158 1213 1237 1258 1313 1335 1361 1380 1389 1400 1405 1409 1418 1424 1425 1432 1441 1446 1455 1484 1553 2746 2871 2902 2905 2908 2920 2938 2991 2997 3000 3024 3032 3040 3055 3169", "structure_Å": "C1 0.00 0.00 2.55; H2 0.05 1.00 2.11; H3 -0.06 0.09 3.65; H4 -0.89 -0.50 2.16; N5 1.23 -0.74 2.17; C6 2.41 0.02 2.66; H7 2.44 1.00 2.18; H8 3.33 -0.53 2.40; H9 2.34 0.13 3.75; C10 1.31 -2.11 2.77; H11 1.73 -1.99 3.79; H12 2.05 -2.66 2.15; C13 0.00 -2.89 2.84; H14 -0.54 -2.81 1.87; H15 -0.66 -2.48 3.62; N16 0.20 -4.32 3.12; C17 1.52 -4.84 3.49; H18 1.98 -4.23 4.28; H19 2.18 -4.87 2.61; H20 1.39 -5.87 3.86; C21 -0.81 -5.18 2.93; H22 -0.77 -6.13 3.46; H23 -1.77 -4.79 2.60; H24 -0.62 -6.43 1.50; Si(s) 1.48 -0.75 -0.01; Si(s) -0.24 -6.95 0.05"}}, "notes": ["No barrier was sought between the gas and its adsorbed state."], "run_times": ["a search for a fragment's poses with the learned potential PET-MAD (114 atoms): 1,060 s on 16 vCPUs (AMD EPYC).", "a search for a step's saddles with the learned potential PET-MAD (114 atoms): 1,446 s on 16 vCPUs (AMD EPYC).", "rev-vdW-DF2 search for a saddle and its ends in our DFT code, with the learned potential PET-MAD choosing the steps (114 atoms): 1,575 s on 16 vCPUs (AMD EPYC).", "rev-vdW-DF2 relaxation of a slab in our DFT code (90 atoms): 40 s on 16 vCPUs (AMD EPYC).", "rev-vdW-DF2 single point on a slab in our DFT code, with a search for lower electronic states, 3 runs (90 to 114 atoms): 27 to 438 s each on 16 vCPUs (AMD EPYC).", "r²SCAN+rVV10 single point on a slab in our DFT code, with a search for lower electronic states, 2 runs (90 to 114 atoms): 126 to 182 s each on 16 vCPUs (AMD EPYC).", "optB88-vdW single point on a slab in our DFT code, with a search for lower electronic states, 2 runs (90 to 114 atoms): 44 to 82 s each on 16 vCPUs (AMD EPYC).", "RPBE single point on a slab in our DFT code, with a search for lower electronic states, 2 runs (90 to 114 atoms): 29 to 113 s each on 16 vCPUs (AMD EPYC).", "searches for saddles and their ends with a learned potential, and not DFT (114 atoms): 28 s on one shared H100.", "rev-vdW-DF2 force constants of an adsorbate by finite differences in our DFT code, 4 runs (114 atoms): 674 to 968 s each on 16 vCPUs (AMD EPYC)."]}